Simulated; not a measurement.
{"formula": "CrH", "space_group": "P6_3/mmc", "property": "the elastic constants, and the bulk, shear and Young's moduli", "method": {"name": "small strains, starting from the crystal as relaxed in BEEF-vdW", "program": "VASP 6.6.1", "run_in": "BEEF-vdW", "as_run": ["VASP strained the relaxed crystal, in BEEF-vdW."], "in_general": "The cell is strained slightly along each independent direction, its atoms are relaxed, and the elastic constants are read from the stresses, in the ground state's own method and magnetic order. The moduli are Hill's means for a dense polycrystal at 0 K. They say how a perfect crystal gives at first, and nothing of when it yields or breaks. Our DFT code, VASP or ABINIT gives the forces and stresses, and our own scripts fit the constants to them. Outside our DFT code they also relax the atoms, and they correct VASP's stress for its cutoff."}, "notes": ["VASP strained the relaxed crystal, in BEEF-vdW."], "values": {"bulk_modulus_in_GPa": 244, "shear_modulus_in_GPa": 157, "Young's_modulus_in_GPa": 388}, "structure": {"cell": {"a": 2.676, "c": 4.353}, "sites": [["Cr", "2c", "1/3", "2/3", 0.25], ["H", "2a", 0, 0, 0]], "relaxed_in": "BEEF-vdW", "starting_structure": "a calculated one from the Alexandria database"}, "notes_on_the_results": {"notes": ["Elastic constants in GPa (atoms relaxed under strains of about 2%, x along a and y in the plane of a and b): C₁₁ = 427, C₁₂ = 163, C₁₃ = 139, C₃₃ = 459, C₄₄ = 186.", "A polycrystal, by Hill's mean: bulk modulus 244 GPa, shear modulus 157 GPa, Young's modulus 388 GPa, Poisson's ratio 0.23."]}, "run_times": {"this_calculation": ["The learned potential PET-OMat, finite-difference Hessian to precondition DFT's relaxation, 4 runs (4 atoms): 1 to 8 s each on 4 vCPUs (Intel Xeon), summing to 18 s.", "VASP, BEEF-vdW relaxation in a fixed cell for the elastic constants, 4 runs (4 atoms, 12,393 k-points): from 89 s (1 step) to 9.5 min (3 steps) on 16 vCPUs, summing to 21 min.", "Together these used 5.6 vCPU-hours."]}}